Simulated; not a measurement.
{"formula": "Zr6FeSb2", "space_group": "P-62m", "property": "a calculation that gave no result", "of": {"calculation": "small strains"}, "method": {"name": "small strains, for the crystal as relaxed in r²SCAN", "program": "The DFT code for the ground state"}, "notes": ["The remaining notes are on the crystal's structure and ground state.", "r²SCAN can give a metal moments that are too large, or that the real one lacks, and can choose the wrong order."], "structure": {"cell": {"a": 7.773, "c": 3.699}, "sites": [["Zr", "3f", 0.4039, 0, 0], ["Zr", "3g", 0.7605, 0, 0.5], ["Fe", "1a", 0, 0, 0], ["Sb", "2d", "1/3", "2/3", 0.5]], "relaxed_in": "r²SCAN", "starting_structure": "a calculated one from the Materials Project"}, "ground_state": {"method": "r²SCAN", "program": "dft", "energy_above_hull_meV_per_atom": 0, "magnetic_order": "antiferromagnetic"}, "notes_on_the_results": {"notes": ["A strained cell's electrons did not reach self-consistency."]}, "run_times": {"this_calculation": ["r²SCAN relaxation in a fixed cell for the elastic constants, 5 runs (18 atoms, 640 k-points, spin-polarised): from 15 min to 20 min (both of those: 5 steps) on 16 vCPUs (AMD EPYC), summing to 90 min.", "r²SCAN relaxation in a fixed cell for the elastic constants, with its SCF unconverged, 4 runs (18 atoms, 640 k-points, spin-polarised, 1 step): 15 to 36 min each on 16 vCPUs (AMD EPYC), summing to 1.8 h.", "Together these used 53 vCPU-hours."]}}